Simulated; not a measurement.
{"formula": "Pd3Pt2Sn2", "space_group": "C2/m", "property": "Bader charges", "method": {"name": "r²SCAN, with Bader's analysis of the density", "program": "our DFT code", "known_error": "In our tests on over 100 crystals, our DFT code's and VASP's mean charges of an element differed by 0.01 e in the median, and by about 0.3 e at most, in perchlorates, where our DFT code's match a calculation with all the electrons."}, "notes": ["A Bader charge is not an oxidation state: in a salt it's usually smaller, and in an alloy it also counts how the atoms share the space.", "Our own script averages the atoms' charges, and gives any maximum of the density on a bond between two like atoms of a non-metal or metalloid to those atoms.", "Electrons between the atoms, as in an electride, count as an atom's unless the density has a maximum there.", "The values leave out spin–orbit coupling."], "structure": {"cell": {"a": 8.776, "b": 4.115, "c": 6.655, "beta": 103.14}, "sites": [["Pd", "2a", 0, 0, 0], ["Pd", "4i", 0.1312, 0, 0.4287], ["Pt", "4i", 0.4025, 0, 0.2476], ["Sn", "4i", 0.3009, 0, 0.8164]], "relaxed_in": "r²SCAN", "starting_structure": "a calculated one from the Alexandria database"}, "values": {"mean_charges_e": {"Pd": -0.2, "Pt": -0.69, "Sn": 1.0}, "mean_basin_volumes_Å3": {"Pd": 16.1, "Pt": 19.7, "Sn": 14.8}}, "ground_state": {"method": "r²SCAN", "program": "our DFT code", "energy_above_hull_meV_per_atom": 77, "magnetic_order": "none"}, "run_times": {"this_property": ["Our DFT code, r²SCAN single point with Bader charges (7 atoms, 784 k-points): 14 s on 16 vCPUs (AMD EPYC)."]}}